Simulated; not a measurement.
{"formula": "LaPd3Ge", "space_group": "Cmcm", "property": "Bader charges", "method": {"name": "r²SCAN, with Bader's analysis of the density", "program": "our DFT code", "known_error": "In our tests on over 100 crystals, our DFT code's and VASP's mean charges of an element differed by 0.01 e in the median, and by about 0.3 e at most, in perchlorates, where our DFT code's match a calculation with all the electrons."}, "notes": ["Sites are numbered by element in the order of the structure's list, and are given only where an element's atoms differ by 0.05 e or more.", "A Bader charge is not an oxidation state: in a salt it's usually smaller, and in an alloy it also counts how the atoms share the space.", "Our own script averages the atoms' charges, and gives any maximum of the density on a bond between two like atoms of a non-metal or metalloid to those atoms.", "Electrons between the atoms, as in an electride, count as an atom's unless the density has a maximum there."], "structure": {"cell": {"a": 5.812, "b": 10.983, "c": 6.043}, "sites": [["La", "4c", 0, 0.2397, 0.25], ["Pd", "4c", 0, 0.6693, 0.25], ["Pd", "8e", 0.2626, 0, 0], ["Ge", "4c", 0, 0.8904, 0.25]], "relaxed_in": "r²SCAN", "starting_structure": "a calculated one from the Alexandria database"}, "values": {"mean_charges_e": {"La": 1.64, "Pd": -0.58, "Ge": 0.11}, "charges_of_unlike_sites_e": {"Pd1": -0.74, "Pd2": -0.5}, "mean_basin_volumes_Å3": {"La": 21.2, "Pd": 19.7, "Ge": 16.0}}, "ground_state": {"method": "r²SCAN", "program": "our DFT code", "energy_above_hull_meV_per_atom": 24, "magnetic_order": "none"}, "run_times": {"this_property": ["Our DFT code, r²SCAN single point with Bader charges (10 atoms, 480 k-points): 52 s on 4 vCPUs (AMD EPYC)."]}}